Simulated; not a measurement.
{"formula": "NbNi4In", "space_group": "Cmcm", "property": "plasma frequency and Fermi velocity", "method": {"name": "r²SCAN", "program": "The DFT code and BoltzTraP2 26.3.1", "known_error": "In our tests on 28 metals, its plasma frequencies missed the measured ones by 13% in the median and were mostly too high, most of all in the magnets Fe and FeSn, at 1.7 and 2.6 times the measured."}, "notes": ["BoltzTraP2 interpolated the bands from 239 irreducible k-points. The sums over the Fermi surface are at 300 K, without spin–orbit coupling. The plasma frequency is Drude's, unscreened. All electrons are taken to have one mean free path λ, which isn't calculated. Correlations that make electrons heavier are left out."], "structure": {"cell": {"a": 3.653, "b": 17.586, "c": 5.083}, "sites": [["Nb", "4c", 0, 0.4219, 0.25], ["Ni", "4a", 0, 0, 0], ["Ni", "4c", 0, 0.5685, 0.25], ["Ni", "8f", 0, 0.1405, 0.0093], ["In", "4c", 0, 0.7302, 0.25]], "relaxed_in": "r²SCAN", "starting_structure": "a calculated one from the Alexandria database"}, "values": {"plasma_frequency_eV": 3.1, "rms_fermi_velocity_1e5_m_per_s": 4.27, "resistivity_times_mean_free_path_1e-16_ohm_m2": 23.2, "lowest_plasma_frequency_eV": 2.35, "highest_plasma_frequency_eV": 3.71, "resistivity_times_mean_free_path_along_best_axis_1e-16_ohm_m2": 16.4, "resistivity_times_mean_free_path_along_worst_axis_1e-16_ohm_m2": 43.8}, "ground_state": {"method": "r²SCAN", "program": "dft", "energy_above_hull_meV_per_atom": 56, "magnetic_order": "none"}, "notes_on_the_results": {"notes": ["The plasma frequency is 3.71 eV along a, 3.07 along c and 2.35 along b, with a root mean square of 3.10. On their own k-mesh, these sums have 0.27 states per eV and atom at the Fermi level.", "The resistivity times λ is 16.4 × 10⁻¹⁶ Ω m² along a, 21.8 along c and 43.8 along b, with a harmonic mean of 23.2."]}, "run_times": {"this_property": ["r²SCAN single point with band energies, 3 runs (12 atoms, 336 k-points): from 10 s (bands at 96 k-points) to 27 s (bands at 239 k-points) on 16 vCPUs, summing to 59 s.", "BoltzTraP2, band interpolation and Boltzmann transport, 2 runs (12 atoms): 3 s (5 bands, 96 irreducible k-points) and 4 s (6 bands, 239 irreducible k-points) on 4 vCPUs (Intel Xeon).", "Together these used 16 vCPU-minutes."]}}